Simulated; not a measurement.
{"formula": "Lu7YO12", "space_group": "I2_12_12_1", "property": "band gap under pressure", "method": {"name": "r²SCAN, from cells of slightly less and more volume with the shape and atoms relaxed, at 0 K", "program": "dft", "known_error": "In our tests of r²SCAN on nine mostly stiff crystals without moments, the gap's dE/d ln V was on average 1.0 eV from the measured one and its dE/dP 7 meV per GPa, though a soft crystal's error per GPa can be many times that."}, "notes": ["The remaining notes are on the crystal's structure and ground state.", "The gap in r²SCAN is typically 20 to 30% too narrow, by our tests."], "structure": {"cell": {"a": 10.386, "b": 10.392, "c": 10.393}, "sites": [["Lu", "4a", 0.2159, 0, 0.25], ["Lu", "4a", 0.718, 0, 0.25], ["Lu", "4b", 0.25, 0.2831, 0], ["Lu", "4b", 0.25, 0.7843, 0], ["Lu", "4c", 0, 0.25, 0.2169], ["Lu", "8d", 0.0008, 0.4998, 0.4985], ["Y", "4c", 0, 0.25, 0.7176], ["O", "8d", 0.0972, 0.1418, 0.3698], ["O", "8d", 0.0993, 0.3604, 0.8722], ["O", "8d", 0.1296, 0.4019, 0.1426], ["O", "8d", 0.1312, 0.0945, 0.6393], ["O", "8d", 0.1413, 0.1302, 0.0976], ["O", "8d", 0.1431, 0.3704, 0.5971]], "relaxed_in": "r²SCAN", "starting_structure": "a guess, made by putting other elements into another crystal's structure, and relaxing or resizing it with learned potentials"}, "values": {"gap_slope_with_pressure_meV_per_GPa": 14.3, "gap_slope_with_log_volume_eV": -2.3, "least_direct_gap_slope_with_log_volume_eV": -2.3, "hydrostatic_bulk_modulus_GPa": 161}, "ground_state": {"method": "r²SCAN", "program": "dft", "energy_above_hull_meV_per_atom": 2, "band_gap_eV": 4.12, "magnetic_order": "none"}, "notes_on_the_results": {"notes": ["With 2% less and more volume (steps of 0.02 in ln V), and the shape and atoms relaxed, the pressure changes by +3.37 and −3.09 GPa, which is a bulk modulus of 161 GPa. Each 1% of volume changes a by 0.33%, b by 0.33% and c by 0.33%.", "The r²SCAN gap changes by +44 meV when squeezed and by −48 meV when stretched, so dE/d ln V is −2.30 eV and dE/dP is 14.3 meV per GPa.", "The gap stays direct, so the least direct gap has nearly the same slope."]}, "run_times": {"this_property": ["r²SCAN relaxation in a fixed cell, 6 runs (40 atoms, 72 k-points): from 30 s (1 step) to 73 s (4 steps) on 16 vCPUs (AMD EPYC), summing to 5.7 min.", "r²SCAN single point with band energies, 3 runs (40 atoms, 3×3×3 k-mesh, bands at 11 k-points): 20 to 21 s each on 16 vCPUs (AMD EPYC), summing to 61 s.", "Together these used 1.8 vCPU-hours."]}}